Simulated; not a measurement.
{"formula": "SmIr2B2", "space_group": "Fddd", "property": "orbital make-up of the electronic states", "method": {"name": "r²SCAN, with Löwdin's projections of the states", "program": "our DFT code", "known_error": "In our tests on 61 crystals, our DFT code and VASP agreed within 0.05 eV on a centre and 1 point on a share nine times in ten, but another choice of orbitals often changes a share by 10 to 60% of itself, and typically moves a centre by 0.1 eV, or by 0.3 for an early metal's d and 0.7 for a metal's p."}, "notes": ["Our DFT code projects the states on free atoms' orbitals, made orthogonal by Löwdin's method, and our own script averages over energy, so counts and shares are approximate.", "A shell's centre is the mean energy of the middle 80% of its filled states, over all its element's atoms, and its marks are the means around their 10% and 90% points. Its count includes its share of the bonds, so a formally empty shell has one too.", "Energies are from the Fermi level, and states are counted down to −12 eV, or −17 for Sm 5d and B 2p. A shell may have gaps between its marks, so its centre is a mean and needn't be a level. Weight in a distant band can pull a mark far out, and the centre too.", "Densities of states are of both spins, and are converged to about 5%, except beside narrow peaks and in dips. Those at the Fermi level are averaged over about 0.1 eV, so beside a steep edge they take in its tail.", "The rest of the states lies in shells that aren't named, such as most elements' outer s, or in no orbital, as between the atoms. Most metals' empty p shells aren't projected on, so their neighbours' counts and shares take in part of that weight.", "The d shell of Sm is wide enough to take in part of the neighbours' states, so its weight in the filled states and at the Fermi level can be too high.", "These states are calculated without spin–orbit coupling, which would split Ir 5d.", "The remaining notes are on the crystal's structure and ground state.", "Sm is calculated as trivalent, with its 4f electrons held in the core, so their moment and levels are left out. Its PAW file is pslibrary's, regenerated with an added f projector that was set by agreement with VASP.", "The ground state's values with spin–orbit coupling are our DFT code's without it, plus the changes that VASP finds in r²SCAN, since our DFT code can't add it with our PAW files that hold 4f electrons in the core."], "structure": {"origin_choice": 2, "cell": {"a": 5.98, "b": 9.329, "c": 10.621}, "sites": [["Sm", "8a", 0.125, 0.125, 0.125], ["Ir", "16g", 0.125, 0.125, 0.4954], ["B", "16f", 0.125, 0.445, 0.125]], "relaxed_in": "r²SCAN", "starting_structure": "a calculated one from the Materials Project"}, "values": {"filled_shells": {"Sm 5d": {"electrons_per_atom": 2.0, "centre_eV": -3.35, "lower_mark_eV": -8.1, "upper_mark_eV": -0.3}, "Ir 5d": {"electrons_per_atom": 7.8, "centre_eV": -4.17, "lower_mark_eV": -7.3, "upper_mark_eV": -2.0}, "B 2p": {"electrons_per_atom": 2.5, "centre_eV": -4.61, "lower_mark_eV": -7.1, "upper_mark_eV": -1.5}}, "states_at_the_fermi_level_per_eV_per_atom": 0.4, "mean_states_per_eV_per_atom_in_ranges_from_the_fermi_level": {"−1.5 to 0 eV": 0.26, "−0.3 to 0 eV": 0.36, "0 to 0.3 eV": 0.5, "0 to 1.5 eV": 0.4}, "shares_at_the_fermi_level_percent": {"Sm 5d": 42, "Ir 5d": 29, "B 2p": 18, "the rest": 10}, "states_at_the_fermi_level_per_eV_per_atom_of_its_element": {"Sm 5d": 0.85, "Ir 5d": 0.29, "B 2p": 0.18}}, "ground_state": {"method": "r²SCAN", "program": "our DFT code", "energy_above_hull_meV_per_atom": 0, "magnetic_order_without_4f_moments": "none"}, "notes_on_the_results": {"notes": ["Within 1.5 eV of the Fermi level the density of states, per eV and atom and averaged over about 0.1 eV, is highest (0.56) at the upper end of that range. Within 1.5 eV of the Fermi level it is lowest (0.20) at −1.20 eV."]}, "run_times": {"this_property": ["Our DFT code, r²SCAN single point with density of states (10 atoms, 8×8×8 k-mesh, 15×15×15 k-mesh for the density of states): 29 s on 16 vCPUs (AMD EPYC)."]}}